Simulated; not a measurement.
{"formula": "Ba3Bi2TeO9", "space_group": "P-3c1", "property": "Raman spectrum", "method": {"name": "harmonic modes at Γ, from force constants, Born charges and Raman tensors by perturbation theory in r²SCAN, with Placzek's formula for a powder's areas at 532 nm and 300 K, off resonance", "program": "The DFT code, with our own scripts for the modes, their symmetries and their areas", "known_error": "In our tests on 40 insulators, half of 110 measured Raman lines were met within 1.4%, and nine in ten within 7%; the line of largest area was the one that is measured strongest in 8 of 10 crystals (whose spectra we took from memory), and no efficiency was set against a measured one."}, "notes": ["Strongest means of largest area. Widths aren't calculated, and a narrow line may stand taller.", "Only a few kinds of bond are examined in naming a mode's motion, so it may also stretch others.", "Wavevectors q are in the reciprocal axes of the conventional cell.", "The vibrations are calculated without spin–orbit coupling, which can shift them with such heavy atoms.", "The remaining notes are on the crystal's structure and ground state.", "With spin–orbit coupling a gap in r²SCAN is usually too narrow, so it needn't be nearer the real one than the gap without."], "caution": "Some of these results are doubtful; see the notes after them.", "structure": {"cell": {"a": 6.212, "c": 14.819}, "sites": [["Ba", "2a", 0, 0, 0.25], ["Ba", "4d", "1/3", "2/3", 0.081], ["Bi", "4d", "1/3", "2/3", 0.3324], ["Te", "2b", 0, 0, 0], ["O", "6f", 0.4459, 0, 0.25], ["O", "12g", 0.0759, 0.2857, 0.9248]], "relaxed_in": "r²SCAN", "starting_structure": "a measured one from the Crystallography Open Database"}, "values": {"lines_allowed_by_symmetry": 20, "strongest_line_cm-1": 657, "strongest_line_percent_of_area": 53, "strongest_line_efficiency_1e-9_per_cm_per_sr": 2100, "total_efficiency_1e-9_per_cm_per_sr": 4000, "lines": [{"frequency_cm-1": 9, "symmetry": "Eg", "area_percent_of_strongest": null, "kinetic_energy_and_motion": "O 62%, Ba 26%"}, {"frequency_cm-1": 37, "symmetry": "Eg", "area_percent_of_strongest": null, "kinetic_energy_and_motion": "Bi 40%, O 39%, Ba 21%"}, {"frequency_cm-1": 51, "symmetry": "Eg", "area_percent_of_strongest": 6, "kinetic_energy_and_motion": "O 50%, Ba 34%, Bi 15%"}, {"frequency_cm-1": 67, "symmetry": "A1g", "area_percent_of_strongest": 9, "kinetic_energy_and_motion": "Ba 82%, Bi 17%"}, {"frequency_cm-1": 108, "symmetry": "Eg", "area_percent_of_strongest": 1, "kinetic_energy_and_motion": "Ba 70%, O 20%"}, {"frequency_cm-1": 117, "symmetry": "Eg", "area_percent_of_strongest": 2, "kinetic_energy_and_motion": "Ba 50%, O 43%"}, {"frequency_cm-1": 118, "symmetry": "Eg", "area_percent_of_strongest": 10, "kinetic_energy_and_motion": "Ba 68%, O 31%"}, {"frequency_cm-1": 126, "symmetry": "Eg", "area_percent_of_strongest": 2, "kinetic_energy_and_motion": "O 45%, Bi 35%, Ba 20%"}, {"frequency_cm-1": 151, "symmetry": "Eg", "area_percent_of_strongest": 15, "kinetic_energy_and_motion": "Bi 76%"}, {"frequency_cm-1": 158, "symmetry": "A1g", "area_percent_of_strongest": 4, "kinetic_energy_and_motion": "Bi 69%, Ba 17%"}, {"frequency_cm-1": 177, "symmetry": "A1g", "area_percent_of_strongest": 6, "kinetic_energy_and_motion": "O 100%; turns TeO₆ groups"}, {"frequency_cm-1": 201, "symmetry": "A1g", "area_percent_of_strongest": 3, "kinetic_energy_and_motion": "O 86%"}, {"frequency_cm-1": 260, "symmetry": "Eg", "area_percent_of_strongest": 2, "kinetic_energy_and_motion": "O 97%"}, {"frequency_cm-1": 379, "symmetry": "Eg", "area_percent_of_strongest": 3, "kinetic_energy_and_motion": "O 100%; bends TeO₆ groups"}, {"frequency_cm-1": 380, "symmetry": "A1g", "area_percent_of_strongest": "<1", "kinetic_energy_and_motion": "O 100%; bends TeO₆ groups"}, {"frequency_cm-1": 381, "symmetry": "Eg", "area_percent_of_strongest": 6, "kinetic_energy_and_motion": "O 100%; bends TeO₆ groups"}, {"frequency_cm-1": 396, "symmetry": "Eg", "area_percent_of_strongest": "<1", "kinetic_energy_and_motion": "O 100%; stretches Bi–O"}, {"frequency_cm-1": 523, "symmetry": "Eg", "area_percent_of_strongest": 17, "kinetic_energy_and_motion": "O 100%; stretches Te–O antisymmetrically"}, {"frequency_cm-1": 546, "symmetry": "Eg", "area_percent_of_strongest": "<1", "kinetic_energy_and_motion": "O 99%; stretches Te–O antisymmetrically"}, {"frequency_cm-1": 657, "symmetry": "A1g", "area_percent_of_strongest": 100, "kinetic_energy_and_motion": "O 100%; stretches Te–O symmetrically"}], "optical_modes_by_where_symmetry_allows_them": {"Raman": "6A1g + 14Eg", "infrared": "8A2u + 15Eu", "neither Raman nor infrared": "7A1u + 8A2g"}, "mean_electronic_permittivity": 5.01}, "ground_state": {"method": "r²SCAN", "program": "dft", "energy_above_hull_meV_per_atom": 0, "magnetic_order": "none"}, "notes_on_the_results": {"notes": ["Its lines under 50 cm⁻¹ aren't counted among the strongest, in the shares or in the efficiencies. They lie close to the laser's own line, and their areas go nearly as the inverse square of an unsure frequency. As calculated, and in percent of the strongest line above 50 cm⁻¹, those areas are 432 at 9 and 14 at 37 cm⁻¹.", "In the vibration at 657 cm⁻¹, with the largest move of an atom taken as 0.1 Å, the first-order changes of length include +0.10 Å for Te–O (1.94 Å long), −0.09 to 0.00 Å for Bi–O (2.20 to 2.50 Å long, and changing most at 2.50) and −0.03 to 0.00 Å for Ba–O (2.70 to 3.12 Å long, and changing most at 2.70).", "For the three strongest lines above 50 cm⁻¹, the sites with at least 15% of the kinetic energy are: O2 (100%) in the A1g line at 657 cm⁻¹; O2 (100%) in the Eg line at 523 cm⁻¹; Bi (76%) in the Eg line at 151 cm⁻¹. An element's sites are numbered in the structure's order.", "With a least direct gap of only 2.74 eV in r²SCAN, the Raman strengths are rough, and in our test a gap of 1.2 eV gave ZnO the wrong strongest line. They grow fast as a gap narrows, so any error in the gap shows in them, and a laser of 2.33 eV that is near the real gap, or above it, gives other strengths, by resonance.", "The lowest frequency is too near zero to tell whether the crystal would distort, since for such a vibration a real one under 20 cm⁻¹ can't be told from an imaginary one.", "Its harmonic spectrum, by frozen waves, leaves it unsettled whether any mode is imaginary. The lowest came out at 6i cm⁻¹ at q = (0, 0, 1/6).", "The remaining notes are on the crystal's structure and ground state.", "Without spin–orbit coupling, a wide gap in r²SCAN of an oxide of Bi is typically within about 10% of the measured edge of absorption."]}, "run_times": {"this_property": ["r²SCAN DFPT Γ-point phonons, permittivity and Born charges with their ground state (30 atoms, 36 k-points, further k-points of its own for the field's response): 94 s on 16 vCPUs (AMD EPYC).", "r²SCAN DFPT Raman tensors and χ⁽²⁾ with their ground state (30 atoms, 32 k-points, 108-point k-mesh for the density and further k-points of its own for the field's response): 2.0 min on 16 vCPUs (AMD EPYC).", "Together these used 57 vCPU-minutes."]}}